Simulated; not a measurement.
{"title": "Y dissolved in Ti₅Si₃", "series": ["Guests in Ti₅Si₃, on the Si site", "Guests in Ti₅Si₃, on the Ti site", "Y in silicides, on a metal's site", "Y in silicides, on a non-metal's site"], "method": "Plane-wave PAW DFT in our DFT code, in a neutral periodic cell of the ideal crystal, of fixed size, at 0 K, with no zero-point energy or spin–orbit coupling. The learned potential PET-OMat-S 1.0 proposed starting structures, and gives none of the values. r²SCAN relaxed them with quicker settings: a 2×2×2 k-mesh, a smearing of 0.2 eV, coarser grids, larger cores for a host's late metals, and plane waves that fade out around 390 eV. r²SCAN's energies are single points at those structures, on a 5×5×5 mesh (interpolated from a coarser one) with that cutoff at 390 eV and a search for lower electronic and magnetic states, and are extrapolated from a smearing of 0.1 eV to none. PBEsol, RPBE and optB86b-vdW gave single points on the coarse mesh, with spin only where r²SCAN has moments and with those structures stretched to each one's own lattice, and take r²SCAN's correction for the mesh.", "definitions": "A solution energy is that of putting one guest atom in the crystal, and is positive where that costs energy. The guest comes from hexagonal close-packed Y. A removed host atom goes to a reservoir at either of two limits. Each is where the host meets that pure element (hexagonal close-packed Ti; diamond-cubic Si) or, if that comes first, where the other element's vacancies cost nothing. Each method has its own limits, which are named as in r²SCAN. These are outer bounds, which ignore antisites, the host's other compounds and any that the guest would form. A relaxation volume is by how much the defect would swell the crystal at a fixed shape (which the bulk modulus also assumes), from the cell's pressure. The strain energy is roughly what that swelling would take off the solution energy, and hasn't been taken off. A route's highest saddle includes the making of any vacancy, and so is its activation energy in equilibrium, along its easiest direction. Routes and sites that aren't listed aren't compared, and may be lower.", "known_errors": "These solution energies haven't been checked against measurements. In compounds, activation energies were on average 51% off the measured ones, and 9 of 10 were too high. That misses our mark for the values. In tests, a final mesh 1.6 times as dense moved 9 solution energies by 0.03 eV on average (0.9% of their size, and 0.06 eV at most). Cells of twice the size moved 15 solution energies by 0.05 eV on average (1.4% of their size, and 0.19 eV at most). VASP in our DFT code's place moved 9 solution energies by 0.01 eV on average (0.3% of their size, and 0.03 eV at most).", "doubts": ["Some of these results are doubtful; see the notes after them."], "host": {"name": "Ti₅Si₃", "structure": "Mn₅Si₃ type", "space_group": "P6_3/mcm (193)", "r²SCAN lattice constants, Å": [7.444, 7.444, 5.113], "r²SCAN bulk modulus, GPa": 148, "supercell": "144 sites, at least 12.89 Å from their images", "formation energy, eV per atom": {"r²SCAN": -0.81, "PBEsol": -0.84, "RPBE": -0.75, "optB86b-vdW": -0.78}, "r²SCAN chemical potentials, in eV from the pure elements'": {"Ti-rich": {"Ti": 0.0, "Si": -2.17}, "Si-rich": {"Ti": -1.3, "Si": 0.0}}}, "sites": {"on the Ti site": {"solution energy, eV": {"against pure Ti": {"r²SCAN": 0.92, "PBEsol": 0.84, "RPBE": 0.8, "optB86b-vdW": 0.74}, "Ti-rich": {"r²SCAN": 0.92, "PBEsol": 0.84, "RPBE": 0.8, "optB86b-vdW": 0.74}, "Si-rich": {"r²SCAN": -0.39, "PBEsol": -0.5, "RPBE": -0.41, "optB86b-vdW": -0.5}}, "agreement": "r²SCAN, PBEsol, RPBE and optB86b-vdW put its value against pure Ti from 0.74 to 0.92 eV, a spread of 20% of r²SCAN's value.", "in r²SCAN": {"guest's nearest atoms' distances, Å": {"Si": [2.68, 2.68, 2.88, 2.93, 2.93], "Ti": [3.15, 3.15, 3.19, 3.19, 3.19, 3.19, 3.25, 3.25, 3.25, 3.25]}, "guest's moment, μB": 0.0, "relaxation volume, Å³": 12.1, "those distances in the perfect crystal, Å": {"Si": [2.56, 2.56, 2.66, 2.77, 2.77], "Ti": [3.12, 3.12, 3.12, 3.12, 3.16, 3.16, 3.16, 3.16, 3.23, 3.23]}, "guest's distance from the site, Å": 0.19, "largest move of a host atom, Å": 0.15, "strain energy of the fixed cell, eV": 0.03, "atoms around the guest (x y z from it, Å)": "Si -2.42 -1.16 0.00; Si 2.21 1.51 0.00; Si 1.44 -2.49 0.00; Si 0.62 -1.07 2.65; Si 0.62 -1.07 -2.65; Ti 0.15 3.15 0.00; Ti -2.80 1.45 0.00; Ti -1.80 -0.18 2.63; Ti -1.80 -0.18 -2.63; Ti 1.06 1.47 2.63; Ti 1.06 1.47 -2.63; Ti -0.84 -2.86 -1.29; Ti -0.84 -2.86 1.29; Ti 2.90 -0.70 -1.29; Ti 2.90 -0.70 1.29", "each Wyckoff site's energy over the lowest, with the quicker settings, eV": [["4d", 1.61], ["6g", 0.0]]}}, "on the Si site": {"solution energy, eV": {"against pure Si": {"r²SCAN": 5.53, "PBEsol": 5.25, "RPBE": 5.24, "optB86b-vdW": 5.06}, "Ti-rich": {"r²SCAN": 3.36, "PBEsol": 3.02, "RPBE": 3.24, "optB86b-vdW": 2.99}, "Si-rich": {"r²SCAN": 5.53, "PBEsol": 5.25, "RPBE": 5.24, "optB86b-vdW": 5.06}}, "agreement": "r²SCAN, PBEsol, RPBE and optB86b-vdW put its value against pure Si from 5.06 to 5.53 eV, a spread of 8% of r²SCAN's value.", "in r²SCAN": {"guest's nearest atoms' distances, Å": {"Ti": [2.68, 2.68, 2.73, 2.73, 2.73, 2.73, 2.93, 2.99, 2.99], "Si": [2.96, 2.96]}, "guest's moment, μB": 0.09, "relaxation volume, Å³": 14.3, "those distances in the perfect crystal, Å": {"Ti": [2.56, 2.56, 2.63, 2.63, 2.63, 2.63, 2.66, 2.77, 2.77], "Si": [3.02, 3.02]}, "guest's distance from the site, Å": 0.0, "largest move of a host atom, Å": 0.26, "strain energy of the fixed cell, eV": 0.04, "atoms around the guest (x y z from it, Å)": "Ti 2.51 -0.93 0.00; Ti -0.45 -2.64 0.00; Ti 1.53 1.84 -1.31; Ti 1.53 1.84 1.31; Ti -2.36 -0.40 -1.31; Ti -2.36 -0.40 1.31; Ti -1.46 2.53 0.00; Si -0.80 1.38 -2.49; Si -0.80 1.38 2.49; Ti 0.57 -0.98 -2.76; Ti 0.57 -0.98 2.76"}}}, "compared": {"Ti-rich": {"lowest of these sites": {"r²SCAN": "Ti site", "PBEsol": "Ti site", "RPBE": "Ti site", "optB86b-vdW": "Ti site"}, "each route's highest saddle over the guest on its lowest site, eV": {"by Ti vacancies": {"r²SCAN": 5.72, "PBEsol": 5.74, "RPBE": 5.25, "optB86b-vdW": 5.52}}}, "Si-rich": {"lowest of these sites": {"r²SCAN": "Ti site", "PBEsol": "Ti site", "RPBE": "Ti site", "optB86b-vdW": "Ti site"}, "each route's highest saddle over the guest on its lowest site, eV": {"by Ti vacancies": {"r²SCAN": 4.42, "PBEsol": 4.4, "RPBE": 4.05, "optB86b-vdW": 4.28}}}}, "notes_on_the_results": {"doubts": ["The route by Ti vacancies has doubts, which its own record lists."]}, "run_times": ["r²SCAN relaxation of the perfect supercell, in our DFT code (144 atoms): 132 s on 16 vCPUs (AMD EPYC).", "r²SCAN single points at the full cutoff, on the fine mesh with a search for lower electronic states, and on the coarse mesh, in our DFT code, 3 runs (144 atoms): 1,320 to 4,414 s each on 32 vCPUs (AMD EPYC, Intel Xeon).", "single points in PBEsol, RPBE, optB86b-vdW, in our DFT code, 3 runs (144 atoms): 230 to 2,600 s each on 8 vCPUs (AMD EPYC, Intel Xeon).", "relaxations of a reference crystal or molecule in each functional, in our DFT code, 8 runs (2 to 16 atoms): 5 to 34 s each on 8 vCPUs (AMD EPYC, Intel Xeon).", "a search for single sites' forms with the learned potential PET-OMat-S 1.0, which only proposes structures, 2 runs (144 atoms): 63 to 74 s each on 4 vCPUs (Intel Xeon).", "r²SCAN relaxations of one site, in our DFT code, 2 runs (144 atoms): 145 to 285 s each on 8 vCPUs (Intel Xeon)."]}